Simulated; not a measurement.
{"formula": "Ca4CuGa3", "space_group": "Pmm2", "property": "electric field gradients and quadrupole couplings", "method": {"name": "r²SCAN", "program": "dft", "known_error": "In our tests on 74 crystals, 83 quadrupole couplings of various elements lay typically 10% from the measured ones, and within 25% four times in five, though small ones can be far off."}, "notes": ["The gradients are for atoms at rest. Vzz is the tensor's principal value of largest size. A coupling is the size of eQVzz/h, for the isotope's tabulated quadrupole moment Q (Stone, IAEA, INDC(NDS)-0833, 2021). A site's number counts its element's sites in the structure's order."], "caution": "Some of these results are doubtful; see the notes after them.", "structure": {"cell": {"a": 4.203, "b": 4.323, "c": 11.278}, "sites": [["Ca", "1a", 0, 0, 0], ["Ca", "1b", 0, 0.5, 0.2882], ["Ca", "1c", 0.5, 0, 0.5019], ["Ca", "1d", 0.5, 0.5, 0.7879], ["Cu", "1a", 0, 0, 0.6932], ["Ga", "1b", 0, 0.5, 0.5887], ["Ga", "1c", 0.5, 0, 0.2129], ["Ga", "1d", 0.5, 0.5, 0.0751]], "relaxed_in": "r²SCAN", "starting_structure": "a calculated one from the Alexandria database"}, "values": {"sites": {"Ca1": {"Vzz_1e21_V_per_m2": -0.85, "asymmetry": 0.44, "isotope": "43Ca", "quadrupole_coupling_size_MHz": 0.843, "highest_NQR_line_MHz": 0.177}, "Ca2": {"Vzz_1e21_V_per_m2": -0.84, "asymmetry": 0.19, "isotope": "43Ca", "quadrupole_coupling_size_MHz": 0.827, "highest_NQR_line_MHz": 0.177}, "Ca3": {"Vzz_1e21_V_per_m2": 0.54, "asymmetry": 0.08, "isotope": "43Ca", "quadrupole_coupling_size_MHz": 0.532, "highest_NQR_line_MHz": 0.114}, "Ca4": {"Vzz_1e21_V_per_m2": -1.28, "asymmetry": 0.97, "isotope": "43Ca", "quadrupole_coupling_size_MHz": 1.26, "highest_NQR_line_MHz": 0.244}, "Cu": {"Vzz_1e21_V_per_m2": -4.66, "asymmetry": 0.8, "Vzz_axis": "along b", "isotope": "63Cu", "quadrupole_coupling_size_MHz": 24.8, "highest_NQR_line_MHz": 13.7}, "Ga1": {"Vzz_1e21_V_per_m2": 5.75, "asymmetry": 0.67, "isotope": "69Ga", "quadrupole_coupling_size_MHz": 23.8, "highest_NQR_line_MHz": 12.7}, "Ga2": {"Vzz_1e21_V_per_m2": 5.6, "asymmetry": 0.3, "isotope": "69Ga", "quadrupole_coupling_size_MHz": 23.2, "highest_NQR_line_MHz": 11.8}, "Ga3": {"Vzz_1e21_V_per_m2": 5.46, "asymmetry": 0.04, "isotope": "69Ga", "quadrupole_coupling_size_MHz": 22.6, "highest_NQR_line_MHz": 11.3}}}, "ground_state": {"method": "r²SCAN", "program": "dft", "energy_above_hull_meV_per_atom": 28, "magnetic_order": "none"}, "notes_on_the_results": {"notes": ["By Löwdin's projections, Cu's d orbitals hold 9.75 electrons, and dxy + dx²−y² − (dxz + dyz)/2 − dz² is +0.04, with z along the axis of Vzz. These counts move charge from anions to cations, so they compare only between sites with like neighbours, and to about 0.03 electron. A positive imbalance makes Vzz more positive, but uneven p orbitals, which aren't counted, often outweigh it.", "At Ca1, Ca2, Ca3, Ca4, Ga1, Ga2 and Ga3, a coarser mesh of k-points may change the gradient by up to a quarter, or by 0.04 × 10²¹ V/m² where it is small.", "Where the asymmetry is near 1, Vzz's sign and axis say little."]}, "run_times": {"this_property": ["r²SCAN single point with electric field gradients, 2 runs (8 atoms): 21 s (880 k-points) and 41 s (1,960 k-points) on 16 vCPUs (AMD EPYC).", "r²SCAN single point (8 atoms, 432 k-points): 50 s on 4 vCPUs (AMD EPYC).", "Together these used 20 vCPU-minutes."]}}